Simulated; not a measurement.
{"formula": "SrAgScTe3", "space_group": "P2_1/m", "property": "effective masses", "method": {"name": "r²SCAN+rVV10 without spin–orbit coupling or phonons, as the bare bands' conductivity masses, averaged over each edge's carriers at 300 K", "program": "The DFT code and BoltzTraP2 26.3.1", "known_error": "In our tests against HSE06 with spin–orbit coupling, r²SCAN's mean masses were 8% off for the electrons of 12 semiconductors and 13% off for the holes of nine, which were mostly too light."}, "notes": ["A carrier's mass is the harmonic mean over directions.", "The distance to the next band is the least at one k-point, among the states within 0.1 eV of the edge.", "Spin–orbit coupling on its heavy atoms can change the masses markedly.", "Coordinates of k are in the reciprocal axes of the conventional cell.", "The remaining notes are on the crystal's structure and ground state.", "r²SCAN+rVV10 puts Cu's and Ag's filled d levels too high, so such a compound's gap is typically 0.6 to 1.1 eV too narrow, and can close.", "With spin–orbit coupling a gap in r²SCAN+rVV10 is usually too narrow, so it needn't be nearer the real one than the gap without."], "values": {"electron_mass_mₑ": 0.52, "electron_masses_by_direction_mₑ": {"along b": 0.36, "at 4° from a": 0.37, "at 4° from the normal to the ab plane": 3.4}, "electron_density_of_states_mass_mₑ": 0.7, "effective_density_of_conduction_states_at_300_K_per_cm3": 1.5e+19, "conduction_bottom_at": "zone-boundary point k = (0, 0, 0.5)", "distance_to_the_next_conduction_band_eV": 0.23, "hole_mass_mₑ": 0.42, "hole_masses_by_direction_mₑ": {"along b": 0.19, "at 20° from the normal to the bc plane": 0.84, "at 14° from [10−1]": 1.8}, "hole_density_of_states_mass_mₑ": 0.61, "effective_density_of_valence_states_at_300_K_per_cm3": 1.2e+19, "valence_top_at": "Γ", "distance_to_the_next_valence_band_eV": 0.09}, "structure": {"cell": {"a": 8.539, "b": 4.307, "c": 9.882, "beta": 104.96}, "sites": [["Ag", "2e", 0.0809, 0.25, 0.0857], ["Sr", "2e", 0.207, 0.25, 0.7598], ["Sc", "2e", 0.6791, 0.25, 0.6645], ["Te", "2e", 0.0971, 0.25, 0.371], ["Te", "2e", 0.5616, 0.25, 0.3548], ["Te", "2e", 0.7252, 0.25, 0.968]], "relaxed_in": "r²SCAN+rVV10", "starting_structure": "a calculated one from the Alexandria database"}, "ground_state": {"method": "r²SCAN+rVV10", "program": "dft", "energy_above_hull_meV_per_atom": 0, "magnetic_order": "none"}, "run_times": {"this_property": ["r²SCAN+rVV10 single point with band energies, 6 runs (12 atoms, 72 k-points): from 17 s (bands at 48 k-points) to 35 s (bands at 320 k-points) on 16 vCPUs (Intel Xeon), summing to 3.0 min.", "BoltzTraP2, band interpolation and Boltzmann transport (12 atoms, 5 bands, 678 irreducible k-points): 20 s on 4 vCPUs (Intel Xeon).", "Together these used 49 vCPU-minutes."]}}